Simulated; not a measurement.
{"formula": "Cs3Tb2DyS6", "space_group": "C2/m", "property": "effective masses", "method": {"name": "r²SCAN+rVV10 without spin–orbit coupling or phonons, as the bare bands' conductivity masses, averaged over each edge's carriers at 300 K", "program": "Our DFT code and BoltzTraP2 26.3.1", "known_error": "We have no test with 4f electrons in the core, and in our tests against HSE06 with spin–orbit coupling, r²SCAN's mean masses were 8% off for the electrons of 12 semiconductors and 13% off for the holes of nine, which were mostly too light."}, "notes": ["A carrier's mass is the harmonic mean over directions.", "The distance to the next band is the least at one k-point, among the states within 0.1 eV of the edge.", "Real 4f levels, which are left out, can lie within the gap, and then take the place of a band edge.", "Coordinates of k are in the reciprocal axes of the conventional cell.", "The remaining notes are on the crystal's structure and ground state.", "Tb and Dy are calculated as trivalent, with their 4f electrons held in the core, so those moments and levels are left out. Their PAW files are pslibrary's, regenerated with an added f projector that was set by agreement with VASP.", "The gap in r²SCAN+rVV10 is usually too narrow, but the 4f levels that are left out, above all Pr's and Tb's, can really lie inside a wide gap, and make the real one narrower still."], "structure": {"cell": {"a": 7.043, "b": 12.2, "c": 8.36, "beta": 106.31}, "sites": [["Cs", "2a", 0, 0, 0], ["Cs", "4g", 0, 0.3331, 0], ["Tb", "4h", 0, 0.1666, 0.5], ["Dy", "2d", 0, 0.5, 0.5], ["S", "4i", 0.2291, 0, 0.6835], ["S", "8j", 0.2271, 0.334, 0.6833]], "relaxed_in": "r²SCAN+rVV10", "starting_structure": "a calculated one from the Alexandria database"}, "values": {"electron_mass_mₑ": 0.47, "electron_masses_by_direction_mₑ": {"along a": 0.44, "along b": 0.44, "normal to the ab plane": 0.56}, "electron_density_of_states_mass_mₑ": 1.2, "effective_density_of_conduction_states_at_300_K_per_cm3": 3.1e+19, "conduction_bottom_at": "zone-boundary point k = (0.5, 0.5, −0.5)", "distance_to_the_next_conduction_band_eV": 0.58, "hole_mass_mₑ": 0.98, "hole_masses_by_direction_mₑ": {"along b": 0.7, "along a": 0.7, "normal to the ab plane": 4.8}, "hole_density_of_states_mass_mₑ": 1.9, "effective_density_of_valence_states_at_300_K_per_cm3": 6.4e+19, "valence_top_at": "Γ", "distance_to_the_next_valence_band_eV": 0.0}, "ground_state": {"method": "r²SCAN+rVV10", "program": "our DFT code", "energy_above_hull_meV_per_atom": 3, "magnetic_order_without_4f_moments": "none"}, "notes_on_the_results": {"notes": ["Two bands meet at the valence top, to within 5 meV."]}, "run_times": {"this_property": ["Our DFT code, r²SCAN+rVV10 single point with band energies, 6 runs (12 atoms, 30 k-points): from 6 s (bands at 42 k-points) to 21 s (bands at 320 k-points) on 16 vCPUs (Intel Xeon), summing to 93 s.", "BoltzTraP2, band interpolation and Boltzmann transport (12 atoms, 6 bands, 612 irreducible k-points): 31 s on 4 vCPUs (AMD EPYC).", "Together these used 27 vCPU-minutes."]}}